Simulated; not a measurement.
{"formula": "CsPb2NpO6", "space_group": "R3", "property": "effective masses", "method": {"name": "r²SCAN without spin–orbit coupling or phonons, as the bare bands' conductivity masses, averaged over each edge's carriers at 300 K", "program": "The DFT code and BoltzTraP2 26.3.1"}, "notes": ["A carrier's mass is the harmonic mean over directions.", "The distance to the next band is the least at one k-point, among the states within 0.1 eV of the edge.", "A density-of-states mass gives the effective density of states at 300 K, and can lie under the conductivity mass where a band isn't parabolic.", "Values are capped at 50 mₑ. A heavier mass is only rough, and the interpolation's noise can make it far too light.", "In reality an actinide's 5f bands are much changed by spin–orbit coupling and by correlation, which are left out, so the figures for any edge that is made of them are only a rough guide.", "Coordinates of k are in the reciprocal axes of the conventional cell.", "The remaining notes are on the crystal's structure and ground state.", "The ground state's two gaps alone don't show whether spin–orbit coupling has inverted the bands.", "Where empty 5f levels set the gap, that in r²SCAN can be far narrower than a hybrid functional's, and we haven't tested it against measurement.", "With spin–orbit coupling a gap in r²SCAN is usually too narrow, unless the bands are inverted, so it needn't be nearer the real one than the gap without."], "caution": "Some of these results are doubtful; see the notes after them.", "values": {"electron_mass_mₑ": "over 50", "electron_masses_by_direction_mₑ": {"in the ab plane": "over 50", "along c": "over 50"}, "electron_density_of_states_mass_mₑ": 36, "effective_density_of_conduction_states_at_300_K_per_cm3": 5.5e+21, "conduction_bottom_at": "zone-boundary point k = (0, 0.5, 1)", "distance_to_the_next_conduction_band_eV": 0.8, "hole_mass_mₑ": 1.7, "hole_masses_by_direction_mₑ": {"in the ab plane": 1.8, "along c": 1.5}, "hole_density_of_states_mass_mₑ": 7.3, "effective_density_of_valence_states_at_300_K_per_cm3": 5e+20, "valence_top_at": "near k = (0, 0.36, 0.38)", "distance_to_the_next_valence_band_eV": 0.44}, "structure": {"cell": {"a": 6.145, "c": 18.671}, "sites": [["Cs", "3a", 0, 0, 0], ["Pb", "3a", 0, 0, 0.2183], ["Pb", "3a", 0, 0, 0.7674], ["Np", "3a", 0, 0, 0.5575], ["O", "9b", 0.0195, 0.4533, 0.1658], ["O", "9b", 0.1443, 0.7848, 0.2864]], "relaxed_in": "r²SCAN", "starting_structure": "a calculated one from the Alexandria database"}, "ground_state": {"method": "r²SCAN", "program": "dft", "energy_above_hull_meV_per_atom": 119, "magnetic_order": "none"}, "notes_on_the_results": {"notes": ["Electrons, whose edge lies at the zone-boundary point k = (0, 0.5, 1): 150 mₑ in the ab plane and 340 along c, with a harmonic mean of 180. Their density-of-states mass, with all bands and valleys, is 36.4 mₑ. At the edge's own wavevector, the next band lies 0.84 eV higher. Among the states within 0.1 eV of the edge, that vertical distance falls to about 0.80 eV.", "The gap of these bands, 0.92 eV, is well under HSE06's with spin–orbit coupling, 1.98, so their edges may be other states than the real ones, or have other shapes."], "on_the_method": {"known_error": "We have no test on bands as narrow as its electrons', whose masses depend strongly on the functional, and whose real carriers often hop as small polarons."}}, "run_times": {"this_property": ["r²SCAN single point with band energies, 2 runs (10 atoms, 100 k-points): 19 s (bands at 1 k-point) and 41 s (bands at 56 k-points) on 4 vCPUs (Intel Xeon).", "r²SCAN single point with band energies, 4 runs (10 atoms, 100 k-points): from 23 s (bands at 280 k-points) to 42 s (bands at 320 k-points) on 16 vCPUs (Intel Xeon), summing to 2.2 min.", "BoltzTraP2, band interpolation and Boltzmann transport (10 atoms, 3 bands, 568 irreducible k-points): 6 s on 4 vCPUs (Intel Xeon).", "Together these used 40 vCPU-minutes."]}}